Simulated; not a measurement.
{"formula": "YPd7Ga2", "space_group": "I4/mmm", "property": "optical response and colour of a metal", "method": {"name": "r²SCAN", "program": "dft", "known_error": "In our tests on 21 metals, its reflectance near 633 nm missed the measured one by 4 percentage points in the median, but by 19 to 28 in copper, TiN and AuAl₂, and in an earlier test by 38 in VN."}, "notes": ["The spectrum is that of independent particles, without local fields or spin–orbit coupling. The free electrons' damping isn't calculated, but taken as 0.1 eV. The transitions between bands are smeared by 0.1 eV, and their lifetimes, which would smooth peaks and dips, are left out.", "A reflectance is a flat surface's at normal incidence, and the colour is that of its mirror reflection in daylight. They and ε are means over polarisations. The film is free-standing and has that mean ε, and the sunlight is AM1.5G. The sphere is far smaller than the wavelength, and a value for a range is a mean over photon energy.", "The lowest plasmon is taken as the first energy at which ε₁ rises through zero with an ε₂ under 2, or under 5 if that zero is sharp."], "values": {"unscreened_plasma_energy_of_free_electrons_eV": 3.5, "least_unscreened_plasma_energy_over_polarisations_eV": 3.23, "polarisation_of_plasmon_and_onset": "across c", "lowest_plasmon_eV": null, "interband_onset_eV": null, "reflectance_percent": {"450 nm": 53, "550 nm": 60, "633 nm": 59, "650 nm": 59}, "permittivity_at_633_nm": {"ε1": -1.0, "ε2": 27}, "interband_ε2": {"0.5 eV": 22, "0.75 eV": 44, "1 eV": 37, "1.25 eV": 24, "1.5 eV": 33, "2 eV": 26, "3 eV": 12, "5 eV": 8.0}, "plasmonic_quality_−ε1/ε2_at_633_nm": 0.04, "colour_CIELAB": {"L*": 81, "a*": -2, "b*": 6, "C*": 6}, "sunlight_absorbed_by_an_opaque_piece_percent": 42, "daylight_through_a_10_nm_film_percent": 20, "width_of_hyperbolic_range_eV": 0.0, "absorption_of_a_small_sphere_in_water_um2_per_um3": {"400 to 700 nm": 16, "700 to 1350 nm": 4.2}, "mean_interband_ε2_from_800_to_2500_nm": 33}, "structure": {"cell": {"a": 4.089, "c": 19.907}, "sites": [["Y", "2a", 0, 0, 0], ["Pd", "2b", 0, 0, 0.5], ["Pd", "4d", 0, 0.5, 0.25], ["Pd", "8g", 0, 0.5, 0.1035], ["Ga", "4e", 0, 0, 0.3234]], "relaxed_in": "r²SCAN", "starting_structure": "a calculated one from the Alexandria database"}, "ground_state": {"method": "r²SCAN", "program": "dft", "energy_above_hull_meV_per_atom": 54, "magnetic_order": "none"}, "notes_on_the_results": {"notes": ["The free electrons' plasma energy is 3.50 eV (3.6 across c and 3.2 along c). The plasmon is given for light polarised across c, where the crystal conducts best. That polarisation's ε₁ first rises through zero at 0.49 eV, but with an ε₂ of 35 that is too damped to count as a plasmon. That polarisation has no plasmon up to 24 eV.", "Up to 8 eV, the mean ε₂ of the transitions between bands has local peaks of 49 at 0.8 eV and 34 at 1.6 eV. For light polarised across c, the ε₂ of the transitions between bands is already over 1 at 0.3 eV, the lowest energy that is looked at, so no onset is given.", "At 633 nm, depending on the polarisation, it reflects 61% across c and 54% along c, a contrast of 7 points.", "The absorption of a small sphere of it in water has no strong, clear peak between 0.5 and 5 eV, but rises to 64 μm² per μm³ by 5 eV. The sphere's plasmon needs ε₁ near −3.5 and a small ε₂.", "From 1.51 eV to 1.93 eV, ε₁ is negative for one polarisation and positive for another, and that is the widest of several such stretches. But to count as hyperbolic it has to be larger in size than ε₂ in both, and no such range is 0.05 eV wide. Within that stretch it comes nearest at 1.63 eV, where ε is 7.7 + 34i across c and −6.8 + 32i along c."]}, "run_times": {"this_property": ["r²SCAN single point with independent-particle optics (10 atoms, 512 k-points, 172 bands, k·p interpolation between the k-points): 3.3 min on 4 vCPUs (Intel Xeon)."]}}